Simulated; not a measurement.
{"formula": "Ba4HfTi3O12", "space_group": "I4mm", "property": "barrier to an ion's migration", "of": {"ion": "O", "charge": -2, "mechanism": "vacancy", "path": "the easiest"}, "method": {"name": "HSE06 in a supercell, on paths from nudged elastic bands in the learned potential PET-MAD", "program": "The DFT code, with UPET 0.3.1 and ASE 3.30 for the paths", "known_error": "In our tests on 21 barriers of charged defects in insulators, nearly all of them vacancies, HSE06 missed the measured one by 0.16 eV on average and was too low in 17, where r²SCAN missed by 0.13 eV."}, "notes": ["The barrier is the least energy, above the lowest form of one isolated vacancy, at which the hops that were found join into an endless path. The energy to make the vacancy, its binding to other defects, and zero-point motion are left out.", "The supercell has 80 atoms and repeats every 11.4 Å, with the crystal's lattice held. The vacancy is made by removing O²⁻, against a uniform background charge, so no polaron goes with it. The lattice is r²SCAN's, and HSE06's own could give another barrier. The potential has no notion of charge, so its own energies may be those of another charge.", "The potential's own values come from structures that the learned potential PET-MAD relaxed and DFT didn't. The potential was trained on r²SCAN, and has no notion of charge.", "HSE06 samples the supercell's whole zone with one special k-point.", "An element's sites are numbered in the order in which the structure lists them.", "Fixed settings of the search for hops, unless a run says otherwise: BFGS relaxes the defect's forms to 0.015 eV/Å or for 150 steps, whichever comes first. A band starts with 5 to 9 images between its ends, and has springs of 1 eV/Å² and the improved tangent. FIRE moves it to 0.3 eV/Å or for 25 steps, and then, with its top image climbing and looser limits for the others, to 0.04 eV/Å or for 80 steps. A band that passes a resting place is split there. A top image that hasn't settled is then moved on its own, by BFGS. A hop is given up if its ends relax to other places, if over 0.12 eV/Å is left on its top image, or if an atom jumps over 2.2 Å between images. In a larger cell BFGS relaxes each form and saddle to 0.01 eV/Å or for 110 steps, with a saddle kept from moving along its band. Any band still running 120 minutes into the search is stopped, and so is any relaxation at 180 minutes.", "Fixed settings of DFT's correction of a hop: it takes up to 10 quasi-Newton steps, which start from the potential's force constants and move no atom over 0.2 Å. They end once the next is predicted to change the energy by under 0.02 eV, or 0.06 after the last that is allowed, and that change is added. A saddle whose first forces reach 0.15 eV/Å (rms) is also tested by a step off it, if any step is left. HSE06 takes its own such steps after the semilocal functional's, from that one's geometry and force constants wherever it has settled the cell.", "The values leave out spin–orbit coupling.", "The remaining notes are on the crystal's structure and ground state.", "The gap in r²SCAN is typically 20 to 30% too narrow, by our tests."], "caution": "Some of these results are doubtful; see the notes after them.", "values": {"barrier_eV": 0.53, "path_crosses_the_crystal": "in the ab plane", "hops_calculated_in_DFT": [{"between": "O4 and O4", "length_Å": 2.85, "direction": "along ⟨110⟩", "saddle_above_the_lowest_form_eV": 0.51}, {"between": "O4 and O3", "length_Å": 2.82, "direction": "along ⟨101⟩", "saddle_above_the_lowest_form_eV": 0.53}], "energy_above_the_lowest_form_eV": {"O4": 0.0, "O3": 0.01}, "neighbours_of_the_moving_ion": {"at_the_limiting_saddle": "1 Ti at 1.75 Å and 2 Ba at 2.52 Å", "nearest_other_atom_there": "O at 2.60 Å", "nearest_Ti_there_had_they_not_moved": "1.37 Å", "nearest_Ti_when_it_is_on_its_lattice_site": "1 at 1.82 Å"}, "by_the_learned_potential_alone": {"barrier_without_size_correction_eV": 0.78, "energies_along_the_limiting_hop_without_size_correction_eV": [0.07, 0.28, 0.63, 0.78, 0.61, 0.23, 0.0], "limiting_hop_bows_by_Å": 0.1}}, "structure": {"cell": {"a": 8.061, "c": 8.185}, "sites": [["Ba", "8c", 0.2493, 0.2493, 0], ["Hf", "2a", 0, 0, 0.2527], ["Ti", "2a", 0, 0, 0.7507], ["Ti", "4b", 0, 0.5, 0.2377], ["O", "2a", 0, 0, 0.0001], ["O", "2a", 0, 0, 0.5129], ["O", "4b", 0, 0.5, 0.0154], ["O", "8d", 0.2496, 0, 0.7557], ["O", "8d", 0.2574, 0, 0.2584]], "relaxed_in": "r²SCAN", "starting_structure": "an ordered model of a disordered alloy, made by putting other elements into a structure from the Materials Project or the Crystallography Open Database and relaxing it with the learned potential PET-OMat"}, "ground_state": {"method": "r²SCAN", "program": "dft", "energy_above_hull_meV_per_atom": 8, "magnetic_order": "none"}, "notes_on_the_results": {"notes": ["In PET-MAD the perfect supercell is slightly unstable: relaxed from small random shifts, its atoms end up to 0.14 Å from their sites, and its energy falls by 4.5 meV per atom, or 0.36 eV in all. The hops are those of the distorted supercell, with one of each kind standing for the rest.", "As the potential relaxes it in this supercell, without DFT, the vacancy is lowest at O3. It is 0.07 eV higher at O4, 0.89 eV higher at O2, 0.94 eV higher at O1 and 1.03 eV higher at O5.", "The barrier isn't corrected for the strain between the defect and its periodic copies, which is often worth 0.1 eV. The potential's correction, from a cell of 320 atoms (16.1 Å), wasn't applied, since the potential is too far from HSE06 here. By a sum over point charges, the charge's interaction with its copies makes the barrier too high by about 0.4 eV divided by the static permittivity, which wasn't calculated.", "For comparison, r²SCAN by the DFT code puts the limiting saddle 0.61 eV above the same form of the vacancy, in the same supercell, where HSE06 has 0.53.", "On the vacancy as r²SCAN had relaxed it, HSE06 found forces of 0.16 eV/Å (rms), and took 1 step, which moved atoms by up to 0.02 Å. On the saddle as r²SCAN had relaxed it, HSE06 found forces of 0.16 eV/Å (rms), and took 1 step, which moved atoms by up to 0.03 Å.", "HSE06's barrier was sought only for the easiest path. In the semilocal functional, the easiest path takes 0.61 eV, and joining hops into one network in all three directions takes 0.64 eV, by a calculation that rests partly on structures which only the potential relaxed.", "In the supercell the potential has 0.78 eV for the saddle that limits its own easiest path, and on the same structures, with no atom moved, a second potential, PET-OMat, has 0.66 eV.", "The search follows a limited number of forms and hops, and can miss a lower path. Of 22 candidate hops, 8 were followed to a saddle."]}, "run_times": {"this_property": ["HSE06 single point, 11 runs: from 19 s (20 atoms, 3×3×3 k-mesh) to 60 s (79 atoms, 1 k-point, charged cell) on 16 vCPUs (AMD EPYC), summing to 9.3 min.", "The learned potential PET-MAD, relaxations and nudged elastic bands for a vacancy's hops (79 atoms, at least 8 paths, minima and saddles relaxed again with 319 atoms): 4.4 min on 16 vCPUs (Intel Xeon).", "The learned potential PET-MAD, finite-difference Hessian to precondition DFT's steps, 4 runs (79 atoms): 68 to 77 s each on 4 vCPUs (Intel Xeon), summing to 4.8 min.", "r²SCAN single point, 8 runs (79 atoms, 1 k-point, charged cell): 18 to 23 s each on 4 vCPUs (AMD EPYC), summing to 2.6 min.", "Together these used 4.2 vCPU-hours."]}}